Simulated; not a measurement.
{"formula": "Pd", "space_group": "Fm-3m", "property": "relaxed structure and ground state", "method": {"name": "OFR2", "program": "VASP 6.6.1", "in_general": "The crystal is relaxed with density functional theory in VASP, a plane-wave PAW code, using OFR2, a meta-GGA functional that takes the density's Laplacian in place of the orbitals' kinetic energy, with spin. DFT starts from a learned potential's guess (PET-MAD or PET-OMat) where that lies near the starting structure, and from the starting structure too where the guess goes far. A few collinear magnetic orders are tried wherever a moment survives, and the relaxation keeps the starting symmetry unless such an order lowers it. All this is at 0 K, for perfectly ordered crystals, without zero-point energy, spin–orbit coupling, a Hubbard U or long-range dispersion forces. VASP gives the energies, forces and stresses, and our own optimiser moves the atoms and the cell, with the stress corrected for the finite cutoff. In our tests 14 of 17 magnets with up to four atoms gave a result, for 4 to 38 core-hours each, and most larger ones hadn't after three hours on 16 CPUs. Its stress missed its energy's slope by enough to move the volumes of elemental H, Mn and Fe by 4 to 5%, and its forces on Zr were noisy by up to 0.08 eV/Å. Two elements that it doesn't take here converged in it to energies that seem too low by over 0.1 eV per atom, and a compound could do the same."}, "caution": "Some of these results are doubtful; see the notes after them.", "structure": {"cell": {"a": 3.885}, "sites": [["Pd", "4a", 0, 0, 0]], "relaxed_in": "OFR2", "starting_structure": "a measured one from the Crystallography Open Database", "before_relaxation": {"space_group": "Fm-3m", "cell": {"a": 3.893}, "sites": [["Pd", "4a", 0, 0, 0]]}}, "values": {"volume_Å3_per_atom": 14.66, "density_g_per_cm3": 12.05, "formation_energy_eV_per_atom": 0.0, "band_gap_eV": 0.0, "magnetic_order": "ferromagnetic", "net_spin_moment_μB_per_formula_unit": 0.27, "largest_atomic_spin_moment_μB": 0.28}, "measured": ["Measured at an unlisted temperature: a = 3.890 Å (Wyckoff, Crystal Structures, volume 1, 1963; COD 9008478). The relaxed volume is 0.4% smaller.", "The calculation began from the structure of COD 9009820 (Ellner, Journal of the Less Common Metals, 1981, doi:10.1016/0022-5088(81)90140-5)."], "notes_on_the_results": {"notes": ["Relaxed Pd: space group Fm-3m, 1 atom in the primitive cell, 14.66 Å³ per atom, 12.05 g/cm³", "Neighbours: Pd has 12 Pd at 2.75 Å [cuboctahedron].", "Formation energy: 0.000 eV per atom, from fcc Pd (space group Fm-3m, ferromagnetic in OFR2, unlike the real metal).", "Magnetism: undecided, since the lowest states are too close to rank with confidence. The results here are for one of them, which is ferromagnetic, with a net moment of 0.27 μB per formula unit (μ₀M = 0.218 T). The moments within atomic spheres, whose radii are about 0.4 of each atom's shortest bond and so grow with it, are Pd 0.28 μB. DFT often gives a metal weak moments that the real one lacks, so these may not be real.", "This is the lowest state found from four collinear starts. On the structure relaxed from parallel spins, rougher runs with fewer k-points give the states these energies in meV per Pd: parallel, 0; no moments, +6.7. With each relaxed and with the full k-points, the best other state lies 1.2 meV per Pd higher.", "Band gap (OFR2): none, so it is a metal. The density of states at the Fermi level, averaged over about 0.1 eV, is 2.09 per eV per atom. Its spin polarisation is 30%, in favour of the minority spin."]}, "run_times": {"this_calculation": ["VASP, OFR2 single point, 9 runs (light settings): from 13 s (1 atom, 14×14×14 k-mesh) to 67 s (2 atoms, 1,372 k-points, spin-polarised) on 4 vCPUs, summing to 5.2 min.", "The learned potential PET-OMat, finite-difference Hessian to precondition DFT's relaxation, 7 runs (1 atom): 7 to 13 s each on 4 vCPUs (AMD EPYC), summing to 71 s.", "VASP, OFR2 relaxation, 4 runs (1 atom): from 51 s (15×15×15 k-mesh, spin-polarised, 2 steps) to 61 s (19×19×19 k-mesh, 3 steps) on 4 vCPUs (AMD EPYC), summing to 3.7 min.", "VASP, OFR2 relaxation, 3 runs (1 atom, 19×19×19 k-mesh, spin-polarised, 3 steps): 2.0 min each on 16 vCPUs (AMD EPYC), summing to 6.0 min.", "VASP, OFR2 single point with band energies (1 atom, 19×19×19 k-mesh, bands at 232 k-points, spin-polarised): 73 s on 4 vCPUs (AMD EPYC).", "Together these used 2.4 vCPU-hours."]}}